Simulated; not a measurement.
{"material": "Rh(001) on MoO₂(−101) (tugarinovite structure)", "family": "metal films on ceramics with which they would react", "design": {"metal": "Rh(001)", "substrate": "MoO2(-101)"}, "interface": "Rh(001) on MoO₂(−101) (tugarinovite structure)", "metal_structure": "fcc", "model": "A clean film on a clean face, at 0 K. It is strained to a common cell with at least six of its atoms to a layer, and never to a smaller one or a multiple of that, even where the two lattices match, so it usually meets the face at many different sites. The work of adhesion is the work to part them, or twice the metal's surface energy if that is less. The contact angle follows from it by the Young–Dupré equation.", "method": "r²SCAN+rVV10 with PAW at 450 eV, in the DFT code. The learned potential PET-MAD searched for the face's reconstruction and the film's placing, and DFT relaxed the lowest that it found, with the ceramic's lower half held and the film's outer layers rigid. There is no dipole correction. Each material's crystal and surface energy, and an insulator's band edges, were calculated once beforehand, and aren't among this design's timed runs.", "check_against_measurements": {"summary": "This method failed its check. On 45 pairs that would react, changes in the work of adhesion were 1.3 J/m² from those of liquid drops, mostly read at second hand, where 0.45 was allowed and predicting none gives 0.94. Under half of the large changes had the right sign. The drops' works were divided by 0.78, for temperature. A real drop lies on the products of its reaction, while this film lies on the unreacted crystal. The angle was not scored, and the height and any barrier are unchecked.", "properties": {}}, "known_limit": "The work to part is the strained film's, while the metal's surface energy is the unstrained one. The contact angle, the cap on the work of adhesion and any interface energy therefore mix the two, and may be biased where the strain changes the film's area by over 5%, as it does in this cell. The size of that bias wasn't calculated. There is no Hubbard U, and no spin unless the metal is a magnet, so the oxide's metal ions at the cut face may be poorly described.", "work_of_adhesion_J_per_m2": 2.7, "work_to_part_J_per_m2": 2.7, "work_to_part_before_sides_relax_J_per_m2": 4.7, "work_to_part_by_PET_MAD_J_per_m2": 1.51, "given_back_as_sides_relax_J_per_m2": {"film": 0.23, "ceramic": 1.77}, "contact_angle_degrees": 97, "metal_surface_energy_J_per_m2": 3.08, "ceramic_surface_energy_mean_of_both_faces_J_per_m2": 2.04, "first_layer_above_highest_ceramic_atom_angstrom": 1.32, "first_layer_to_nearest_ceramic_atom": {"Rh–O": {"least_angstrom": 1.92, "mean_angstrom": 2.15, "film_atoms": 14, "film_atoms_near_the_least": 11, "near_means_within_angstrom": 0.35}, "Rh–Mo": {"least_angstrom": 2.6, "mean_angstrom": 2.89, "film_atoms": 14, "film_atoms_near_the_least": 10, "near_means_within_angstrom": 0.35}}, "in_the_top_angstrom_of_a_cell_of_the_bare_face": "2 O", "area_angstrom2": 108.2, "film_principal_strains": [0.038, 0.0376], "angle_as_laid_between_film_shortest_in_plane_bond_and_face_shortest_repeat_degrees": 0.0, "k_mesh": [5, 2, 1], "crystals": ["MoO₂ is indexed in P21/c, with a = 5.522 Å, b = 4.864 Å, c = 5.625 Å, β = 120.2°, as DFT relaxed it. It started from the Materials Project's entry mp-559140, which PET-MAD relaxed first."], "structure_relaxed_by_PET_MAD": {"cell_angstrom": [[-5.561, 0.0, 0.0], [0.0, -19.455, 0.0], [0.0, 0.0, 27.472]], "elements": ["O", "O", "O", "O", "O", "O", "O", "O", "Mo", "Mo", "Mo", "Mo", "Mo", "Mo", "Mo", "Mo", "O", "O", "O", "O", "O", "O", "O", "O", "O", "O", "O", "O", "O", "O", "O", "O", "Mo", "Mo", "Mo", "Mo", "Mo", "Mo", "Mo", "Mo", "O", "O", "O", "O", "O", "O", "O", "O", "O", "O", "O", "O", "O", "O", "O", "O", "Mo", "Mo", "Mo", "Mo", "Mo", "Mo", "Mo", "Mo", "O", "O", "O", "O", "O", "O", "O", "O", "O", "O", "O", "O", "O", "O", "O", "O", "Mo", "Mo", "Mo", "Mo", "Mo", "Mo", "Mo", "Mo", "O", "O", "O", "O", "O", "O", "O", "O", "Rh", "Rh", "Rh", "Rh", "Rh", "Rh", "Rh", "Rh", "Rh", "Rh", "Rh", "Rh", "Rh", "Rh", "Rh", "Rh", "Rh", "Rh", "Rh", "Rh", "Rh", "Rh", "Rh", "Rh", "Rh", "Rh", "Rh", "Rh", "Rh", "Rh", "Rh", "Rh", "Rh", "Rh", "Rh", "Rh", "Rh", "Rh", "Rh", "Rh", "Rh", "Rh", "Rh", "Rh", "Rh", "Rh", "Rh", "Rh", "Rh", "Rh", "Rh", "Rh", "Rh", "Rh", "Rh", "Rh"], "positions_angstrom": [[-1.455, -9.541, 5.5], [-1.455, -4.677, 5.5], [-1.455, -19.268, 5.5], [-1.455, -14.404, 5.5], [-4.354, -10.532, 5.898], [-4.354, -5.668, 5.898], [-4.354, -0.804, 5.898], [-4.354, -15.395, 5.898], [-2.845, -14.612, 6.731], [-2.845, -9.749, 6.731], [-2.845, -4.885, 6.731], [-2.845, -0.021, 6.731], [-0.232, -9.817, 6.943], [-0.232, -4.954, 6.943], [-0.232, -0.09, 6.943], [-0.232, -14.681, 6.943], [-4.331, -13.559, 7.688], [-4.331, -8.696, 7.688], [-4.331, -3.832, 7.688], [-4.331, -18.423, 7.688], [-1.591, -13.528, 7.896], [-1.591, -8.664, 7.896], [-1.591, -3.801, 7.896], [-1.591, -18.392, 7.896], [-2.921, -11.074, 8.111], [-2.921, -6.21, 8.111], [-2.921, -1.346, 8.111], [-2.921, -15.937, 8.111], [-0.251, -11.206, 8.22], [-0.251, -6.343, 8.22], [-0.251, -1.479, 8.22], [-0.251, -16.07, 8.22], [-4.225, -12.158, 9.199], [-4.225, -7.294, 9.199], [-4.225, -2.431, 9.199], [-4.225, -17.022, 9.199], [-1.755, -12.138, 9.308], [-1.755, -7.274, 9.308], [-1.755, -2.411, 9.308], [-1.755, -17.002, 9.308], [-0.179, -13.112, 10.226], [-0.179, -8.248, 10.226], [-0.179, -3.384, 10.226], [-0.179, -17.976, 10.226], [-3.039, -13.213, 10.389], [-3.039, -8.349, 10.389], [-3.039, -3.485, 10.389], [-3.039, -18.076, 10.389], [-4.377, -10.781, 10.517], [-4.377, -5.917, 10.517], [-4.377, -1.054, 10.517], [-4.377, -15.645, 10.517], [-1.657, -10.712, 10.736], [-1.658, -5.822, 10.681], [-1.647, -0.976, 10.712], [-1.651, -15.56, 10.687], [-0.1, -14.571, 11.605], [-0.096, -9.71, 11.648], [-0.105, -4.759, 11.585], [-0.101, -19.393, 11.643], [-3.18, -9.771, 11.769], [-3.174, -4.854, 11.742], [-3.17, -19.476, 11.786], [-3.176, -14.632, 11.737], [-1.596, -13.596, 12.606], [-1.602, -8.721, 12.654], [-1.61, -3.818, 12.501], [-1.605, -18.424, 12.538], [-4.459, -13.483, 12.709], [-4.457, -8.615, 12.772], [-4.442, -3.652, 12.61], [-4.44, -18.251, 12.638], [-0.245, -11.091, 13.155], [-0.248, -6.157, 13.018], [-0.228, -1.349, 13.135], [-0.233, -15.94, 13.075], [-3.062, -11.186, 13.275], [-3.07, -6.257, 13.159], [-3.059, -1.391, 13.22], [-3.051, -15.993, 13.164], [-1.535, -12.33, 14.115], [-1.525, -7.301, 14.034], [-1.541, -2.427, 14.237], [-1.545, -16.947, 14.23], [-4.564, -12.274, 14.214], [-4.59, -7.236, 14.141], [-4.525, -2.41, 14.318], [-4.512, -16.926, 14.307], [-3.041, -13.566, 14.853], [-3.043, -8.325, 14.971], [-3.022, -3.739, 14.611], [-3.023, -18.236, 14.646], [-0.275, -13.711, 14.948], [-0.293, -8.5, 15.056], [-0.264, -3.901, 14.628], [-0.257, -18.39, 14.663], [-5.86, -23.594, 16.56], [-5.907, -20.871, 16.326], [-5.868, -18.078, 16.577], [-5.845, -15.468, 16.117], [-5.87, -12.399, 16.485], [-5.86, -9.854, 16.505], [-5.874, -26.298, 16.386], [-8.634, -23.575, 16.535], [-8.668, -20.864, 16.282], [-8.638, -18.084, 16.586], [-8.612, -15.486, 16.074], [-8.614, -12.342, 16.414], [-8.639, -9.785, 16.467], [-8.633, -26.269, 16.334], [-7.265, -25.017, 18.266], [-7.261, -22.167, 18.286], [-7.254, -19.482, 18.306], [-7.254, -16.573, 18.248], [-7.26, -13.914, 18.257], [-7.268, -11.096, 18.292], [-7.258, -8.32, 18.272], [-4.452, -25.017, 18.262], [-4.468, -22.164, 18.28], [-4.464, -19.479, 18.297], [-4.468, -16.573, 18.246], [-4.459, -13.914, 18.248], [-4.444, -11.096, 18.288], [-4.469, -8.32, 18.268], [-5.862, -23.601, 20.078], [-5.862, -20.822, 20.078], [-5.862, -18.042, 20.078], [-5.862, -15.263, 20.078], [-5.862, -12.484, 20.078], [-5.862, -9.705, 20.078], [-5.862, -26.38, 20.078], [-8.642, -23.601, 20.078], [-8.642, -20.822, 20.078], [-8.642, -18.042, 20.078], [-8.642, -15.263, 20.078], [-8.642, -12.484, 20.078], [-8.642, -9.705, 20.078], [-8.642, -26.38, 20.078], [-7.252, -24.99, 21.972], [-7.252, -22.211, 21.972], [-7.252, -19.432, 21.972], [-7.252, -16.653, 21.972], [-7.252, -13.874, 21.972], [-7.252, -11.094, 21.972], [-7.252, -8.315, 21.972], [-4.472, -24.99, 21.972], [-4.472, -22.211, 21.972], [-4.472, -19.432, 21.972], [-4.472, -16.653, 21.972], [-4.472, -13.874, 21.972], [-4.472, -11.094, 21.972], [-4.472, -8.315, 21.972]]}, "structure_relaxed_by_DFT": {"cell_angstrom": [[-5.561, 0.0, 0.0], [0.0, -19.455, 0.0], [0.0, 0.0, 27.472]], "elements": ["O", "O", "O", "O", "O", "O", "O", "O", "Mo", "Mo", "Mo", "Mo", "Mo", "Mo", "Mo", "Mo", "O", "O", "O", "O", "O", "O", "O", "O", "O", "O", "O", "O", "O", "O", "O", "O", "Mo", "Mo", "Mo", "Mo", "Mo", "Mo", "Mo", "Mo", "O", "O", "O", "O", "O", "O", "O", "O", "O", "O", "O", "O", "O", "O", "O", "O", "Mo", "Mo", "Mo", "Mo", "Mo", "Mo", "Mo", "Mo", "O", "O", "O", "O", "O", "O", "O", "O", "O", "O", "O", "O", "O", "O", "O", "O", "Mo", "Mo", "Mo", "Mo", "Mo", "Mo", "Mo", "Mo", "O", "O", "O", "O", "O", "O", "O", "O", "Rh", "Rh", "Rh", "Rh", "Rh", "Rh", "Rh", "Rh", "Rh", "Rh", "Rh", "Rh", "Rh", "Rh", "Rh", "Rh", "Rh", "Rh", "Rh", "Rh", "Rh", "Rh", "Rh", "Rh", "Rh", "Rh", "Rh", "Rh", "Rh", "Rh", "Rh", "Rh", "Rh", "Rh", "Rh", "Rh", "Rh", "Rh", "Rh", "Rh", "Rh", "Rh", "Rh", "Rh", "Rh", "Rh", "Rh", "Rh", "Rh", "Rh", "Rh", "Rh", "Rh", "Rh", "Rh", "Rh"], "positions_angstrom": [[-1.455, -9.541, 5.5], [-1.455, -4.677, 5.5], [-1.455, -19.268, 5.5], [-1.455, -14.404, 5.5], [-4.354, -10.532, 5.898], [-4.354, -5.668, 5.898], [-4.354, -0.804, 5.898], [-4.354, -15.395, 5.898], [-2.845, -14.612, 6.731], [-2.845, -9.749, 6.731], [-2.845, -4.885, 6.731], [-2.845, -0.021, 6.731], [-0.232, -9.817, 6.943], [-0.232, -4.954, 6.943], [-0.232, -0.09, 6.943], [-0.232, -14.681, 6.943], [-4.331, -13.559, 7.688], [-4.331, -8.696, 7.688], [-4.331, -3.832, 7.688], [-4.331, -18.423, 7.688], [-1.591, -13.528, 7.896], [-1.591, -8.664, 7.896], [-1.591, -3.801, 7.896], [-1.591, -18.392, 7.896], [-2.921, -11.074, 8.111], [-2.921, -6.21, 8.111], [-2.921, -1.346, 8.111], [-2.921, -15.937, 8.111], [-0.251, -11.206, 8.22], [-0.251, -6.343, 8.22], [-0.251, -1.479, 8.22], [-0.251, -16.07, 8.22], [-4.225, -12.158, 9.199], [-4.225, -7.294, 9.199], [-4.225, -2.431, 9.199], [-4.225, -17.022, 9.199], [-1.755, -12.138, 9.308], [-1.755, -7.274, 9.308], [-1.755, -2.411, 9.308], [-1.755, -17.002, 9.308], [-0.179, -13.112, 10.226], [-0.179, -8.248, 10.226], [-0.179, -3.384, 10.226], [-0.179, -17.976, 10.226], [-3.039, -13.213, 10.389], [-3.039, -8.349, 10.389], [-3.039, -3.485, 10.389], [-3.039, -18.076, 10.389], [-4.377, -10.781, 10.517], [-4.377, -5.917, 10.517], [-4.377, -1.054, 10.517], [-4.377, -15.645, 10.517], [-1.662, -10.713, 10.726], [-1.662, -5.823, 10.682], [-1.657, -0.979, 10.713], [-1.658, -15.568, 10.694], [-0.102, -14.579, 11.609], [-0.097, -9.714, 11.644], [-0.109, -4.77, 11.586], [-0.112, -19.41, 11.641], [-3.178, -9.767, 11.761], [-3.166, -4.847, 11.724], [-3.169, -19.464, 11.758], [-3.178, -14.625, 11.728], [-1.611, -13.592, 12.582], [-1.613, -8.733, 12.651], [-1.614, -3.818, 12.492], [-1.613, -18.416, 12.517], [-4.461, -13.437, 12.664], [-4.458, -8.603, 12.755], [-4.452, -3.627, 12.586], [-4.457, -18.222, 12.602], [-0.247, -11.088, 13.122], [-0.249, -6.164, 12.995], [-0.231, -1.331, 13.136], [-0.232, -15.9, 13.095], [-3.072, -11.173, 13.222], [-3.069, -6.267, 13.115], [-3.066, -1.397, 13.181], [-3.067, -15.997, 13.143], [-1.548, -12.308, 14.086], [-1.542, -7.288, 14.004], [-1.578, -2.43, 14.212], [-1.563, -16.981, 14.192], [-4.565, -12.255, 14.189], [-4.575, -7.221, 14.117], [-4.512, -2.413, 14.272], [-4.527, -16.964, 14.254], [-3.053, -13.567, 14.784], [-3.043, -8.337, 14.915], [-3.037, -3.787, 14.546], [-3.038, -18.298, 14.581], [-0.276, -13.703, 14.895], [-0.29, -8.48, 15.027], [-0.27, -3.9, 14.581], [-0.27, -18.441, 14.622], [-5.85, -23.629, 16.481], [-5.841, -20.841, 16.283], [-5.862, -18.084, 16.508], [-5.849, -15.449, 16.116], [-5.874, -12.433, 16.435], [-5.846, -9.906, 16.408], [-5.876, -26.332, 16.344], [-8.627, -23.61, 16.449], [-8.593, -20.841, 16.235], [-8.629, -18.082, 16.494], [-8.624, -15.438, 16.078], [-8.611, -12.375, 16.36], [-8.633, -9.816, 16.377], [-8.625, -26.299, 16.287], [-7.25, -25.027, 18.201], [-7.246, -22.197, 18.202], [-7.243, -19.496, 18.234], [-7.249, -16.595, 18.17], [-7.25, -13.944, 18.18], [-7.265, -11.094, 18.227], [-7.245, -8.362, 18.206], [-4.444, -25.03, 18.19], [-4.45, -22.191, 18.194], [-4.452, -19.496, 18.225], [-4.451, -16.601, 18.168], [-4.452, -13.946, 18.167], [-4.429, -11.099, 18.22], [-4.46, -8.36, 18.198], [-5.85, -23.618, 20.011], [-5.85, -20.839, 20.011], [-5.85, -18.06, 20.011], [-5.85, -15.281, 20.011], [-5.85, -12.502, 20.011], [-5.85, -9.722, 20.011], [-5.85, -26.398, 20.011], [-8.63, -23.618, 20.011], [-8.63, -20.839, 20.011], [-8.63, -18.06, 20.011], [-8.63, -15.281, 20.011], [-8.63, -12.502, 20.011], [-8.63, -9.722, 20.011], [-8.63, -26.398, 20.011], [-7.24, -25.008, 21.905], [-7.24, -22.229, 21.905], [-7.24, -19.45, 21.905], [-7.24, -16.67, 21.905], [-7.24, -13.891, 21.905], [-7.24, -11.112, 21.905], [-7.24, -8.333, 21.905], [-4.46, -25.008, 21.905], [-4.46, -22.229, 21.905], [-4.46, -19.45, 21.905], [-4.46, -16.67, 21.905], [-4.46, -13.891, 21.905], [-4.46, -11.112, 21.905], [-4.46, -8.333, 21.905]]}, "notes_on_the_results": {"warnings": ["By PET-MAD's energies of known phases, these two would react, by 0.08 eV an atom. This is their contact before any new phase has grown."]}, "run_times": ["search of a film's placings with PET-MAD (152 atoms): 223 s on 16 vCPUs (AMD EPYC).", "r²SCAN+rVV10 relaxation of a slab, 6 runs (56 to 152 atoms): 76 to 1,388 s each on 16 vCPUs (AMD EPYC, Intel Xeon)."]}